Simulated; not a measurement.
{"formula": "CoAl2Si2", "space_group": "C2/m", "property": "plasma frequency and Fermi velocity", "method": {"name": "r²SCAN", "program": "The DFT code and BoltzTraP2 26.3.1", "known_error": "In our tests on 28 metals, its plasma frequencies missed the measured ones by 13% in the median and were mostly too high, most of all in the magnets Fe and FeSn, at 1.7 and 2.6 times the measured."}, "notes": ["BoltzTraP2 interpolated the bands from 414 irreducible k-points. The sums over the Fermi surface are at 300 K, without spin–orbit coupling. The plasma frequency is Drude's, unscreened. All electrons are taken to have one mean free path λ, which isn't calculated. Correlations that make electrons heavier are left out.", "The remaining notes are on the crystal's structure and ground state.", "r²SCAN puts the magnetic metals Cr, Fe and Co too low in energy beside many of their compounds, so one that has been made can seem unstable, most of all where that element is among its competing phases."], "structure": {"cell": {"a": 8.423, "b": 3.675, "c": 9.063, "beta": 96.22}, "sites": [["Co", "4i", 0.1916, 0, 0.3148], ["Al", "4i", 0.0963, 0, 0.6924], ["Al", "4i", 0.4111, 0, 0.8432], ["Si", "4i", 0.2944, 0, 0.0931], ["Si", "4i", 0.3617, 0, 0.5362]], "relaxed_in": "r²SCAN", "starting_structure": "a calculated one from the Alexandria database"}, "values": {"plasma_frequency_eV": 4.16, "rms_fermi_velocity_1e5_m_per_s": 5.88, "resistivity_times_mean_free_path_1e-16_ohm_m2": 19.0, "lowest_plasma_frequency_eV": 3.23, "highest_plasma_frequency_eV": 4.64, "resistivity_times_mean_free_path_along_best_axis_1e-16_ohm_m2": 15.0, "resistivity_times_mean_free_path_along_worst_axis_1e-16_ohm_m2": 25.6}, "ground_state": {"method": "r²SCAN", "program": "dft", "energy_above_hull_meV_per_atom": 75, "magnetic_order": "none"}, "notes_on_the_results": {"notes": ["The plasma frequency is 4.64 eV along b, 4.46 at 7° from the normal to the ab plane and 3.23 at 7° from a, with a root mean square of 4.16.", "The resistivity times λ is 15.0 × 10⁻¹⁶ Ω m² along b, 19.2 at 8° from the normal to the ab plane and 25.6 at 8° from a, with a harmonic mean of 19.0."]}, "run_times": {"this_property": ["r²SCAN single point with band energies, 3 runs (10 atoms, 384 k-points): from 9 s (bands at 148 k-points) to 10 s (bands at 320 k-points) on 16 vCPUs (AMD EPYC), summing to 28 s.", "BoltzTraP2, band interpolation and Boltzmann transport, 2 runs (10 atoms): 7 s (5 bands, 148 irreducible k-points) and 8 s (6 bands, 414 irreducible k-points) on 4 vCPUs (AMD EPYC).", "Together these used 8.5 vCPU-minutes."]}}